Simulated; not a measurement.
{"property": "energy of a planar fault", "host": "ZnSe", "host_structure": "zinc-blende", "fault": "coherent twin boundary on (1 1 1)", "condition": "+2% of biaxial strain", "series": ["The coherent twin boundary on (1 1 1) in zinc-blende ZnSe, by biaxial strain"], "definition": "The energy is the excess over the perfect crystal, for each unit of the fault's area. The twin is a rotated one, which keeps the crystal's polarity. The strain lies in the fault's plane, and the crystal is free along the normal.", "method": "r²SCAN, with plane waves and PAW, in a periodic cell of 44 atoms with no vacuum, and two boundaries in its 71 Å. The stacking defines the structure, so none was searched for. The atoms and the cell relaxed along the normal, keeping the threefold symmetry. The plane waves faded out smoothly about a cutoff of 450 eV, with Gaussian smearing of 0.01 eV, and energies are taken to zero width. It was relaxed on 7×7×1 k-points, and its energy is on 11×11×1. The DFT code's search for lower electronic states ran on each final structure, and included magnetic ones. HSE06, PBEsol and LDA repeated it as single points on r²SCAN's structures, at 300, 300 and 300 eV. The structures were scaled by 0.994 for PBEsol and 0.983 for LDA, which brings the pure host to that functional's own volume. HSE06 took the coarser mesh, and its energies add r²SCAN's change from that to the finer one. TASK gave band edges alone. There is no spin–orbit coupling, and no vibration or temperature. Neighbours are listed out to 2.99 Å, or to 1.22 times the nearest one's distance if that is more.", "known_errors": "Against measured intrinsic, I2 and single Shockley faults in 20 semiconductors, the median error was 10% (6 mJ/m²) in r²SCAN, 11% in HSE06, 18% in PBEsol and 29% in LDA. r²SCAN missed by a factor of 1.7 to 4.6 in ZnO, where it was low, and in GaN, InN, BeO, ZnS and ZnSe, where it was high. Other stackings' energies weren't checked. Cells half as long again moved 14 faults' energies by 1.2 mJ/m² (0.5%) on average, and at most by 9 (2.5%). The effect of strain or of carriers hasn't been checked against measurements.", "fault_energy_mJ_per_m2": {"r2SCAN": 11.8, "HSE06": 8.1, "PBEsol": 12.2, "LDA": 14.6}, "agreement": "The methods agree on the sign. They span 6.5, or 56% of their mean size.", "band_edges": {"about": "These are one-electron levels of the repeated cell, with no exciton. Each shift is from the perfect crystal's edge, aligned by the atoms' potentials midway between faults, and a narrowing over the gap means that the bands overlap. r²SCAN looked for the edges at the crystal's valleys and along lines of the plane's zone, and the other functionals took its best k-points, which are in the cell's first two reciprocal vectors. A share is a level's within 4 Å of a fault's middle, where 18% of the atoms lie. A level that the fault binds weakly or repels depends on the faults' spacing, and on the field that their steps of potential leave between them. A shift away from the gap comes from the repetition, and a lone fault has none. Against 12 measured falls of an exciton's energy at stacking faults, HSE06's narrowing had a median error of 23% (0.03 eV). It was within 15% for six of seven faults in 4H-SiC and 78% too large for the (4,1) fault, and 31 to 52% too small in GaN, ZnO and GaAs. Other boundaries' levels weren't checked. Cells half as long again moved five narrowings by 0.02 eV (14%) on average, and more than doubled 3C-SiC's, which is polar.", "HSE06": {"perfect_gap_eV": 2.171, "narrowing_eV": -0.012, "last_filled_level": {"shift_eV": -0.005, "share_near_a_fault": 0.18, "k_in_the_plane": [0.0, 0.0]}, "first_empty_level": {"shift_eV": 0.007, "share_near_a_fault": 0.16, "k_in_the_plane": [0.0, 0.0]}}, "r2SCAN": {"perfect_gap_eV": 1.638, "narrowing_eV": -0.013, "last_filled_level": {"shift_eV": -0.005, "share_near_a_fault": 0.18, "k_in_the_plane": [0.0, 0.0]}, "first_empty_level": {"shift_eV": 0.008, "share_near_a_fault": 0.16, "k_in_the_plane": [0.0, 0.0]}}, "TASK": {"perfect_gap_eV": 2.691, "narrowing_eV": -0.014, "last_filled_level": {"shift_eV": -0.004, "share_near_a_fault": 0.17, "k_in_the_plane": [0.0, 0.0]}, "first_empty_level": {"shift_eV": 0.01, "share_near_a_fault": 0.15, "k_in_the_plane": [0.0, 0.0]}}, "agreement_on_the_narrowing": "The methods agree on the sign. They span 0.002, or 15% of their mean size."}, "rise_in_an_electron's_potential_energy_across_the_fault_towards_the_cation_face_eV": {"r2SCAN": 0.016, "HSE06": 0.019, "PBEsol": 0.014, "LDA": 0.01}, "at_the_fault_r2SCAN": {"energy_for_each_cell_of_the_plane_meV": 10.6, "area_of_that_cell_ang2": 14.47, "on_the_coarser_mesh_mJ_per_m2": 11.7, "expansion_along_the_normal_ang": 0.015, "layers_by_cubic_or_hexagonal_stacking": "ccccchcccccccccchccccc", "nearest_inequivalent_atoms": [{"element": "Se", "height_ang": -5.24, "stacking": "cubic", "neighbours_ang": "1 Zn at 2.457, 3 Zn at 2.483", "bader_charge_e": -0.84}, {"element": "Zn", "height_ang": -4.47, "stacking": "cubic", "neighbours_ang": "1 Se at 2.457, 3 Se at 2.483", "bader_charge_e": 0.84}, {"element": "Se", "height_ang": -2.01, "stacking": "cubic", "neighbours_ang": "1 Zn at 2.457, 3 Zn at 2.486", "bader_charge_e": -0.84}, {"element": "Zn", "height_ang": -1.23, "stacking": "hexagonal", "neighbours_ang": "1 Se at 2.463, 3 Se at 2.486", "bader_charge_e": 0.84}, {"element": "Se", "height_ang": 1.23, "stacking": "hexagonal", "neighbours_ang": "1 Zn at 2.463, 3 Zn at 2.484", "bader_charge_e": -0.84}, {"element": "Zn", "height_ang": 2.01, "stacking": "cubic", "neighbours_ang": "1 Se at 2.457, 3 Se at 2.484", "bader_charge_e": 0.85}, {"element": "Se", "height_ang": 4.46, "stacking": "cubic", "neighbours_ang": "1 Zn at 2.457, 3 Zn at 2.483", "bader_charge_e": -0.84}, {"element": "Zn", "height_ang": 5.24, "stacking": "cubic", "neighbours_ang": "1 Se at 2.457, 3 Se at 2.483", "bader_charge_e": 0.84}]}, "perfect_crystal_r2SCAN": {"space_group": "F-43m (216)", "unstrained_cell_to_which_the_indices_refer": {"a_ang": 5.667, "b_ang": 5.667, "c_ang": 5.667, "alpha": 90.0, "beta": 90.0, "gamma": 90.0}, "bulk_modulus_at_fixed_shape_and_sites_GPa": 65, "unstrained_gap_eV": 1.88, "stress_xx_yy_zz_GPa_tension_positive": [2.5, 2.5, 0.0], "atoms": [{"element": "Se", "neighbours_ang": "1 Zn at 2.457, 3 Zn at 2.483", "bader_charge_e": -0.84}, {"element": "Zn", "neighbours_ang": "1 Se at 2.457, 3 Se at 2.483", "bader_charge_e": 0.84}]}, "structure_r2SCAN": {"space_group": "P6_3mc (186)", "cell_ang": [[4.087, 0.0, 0.0], [2.044, 3.539, 0.0], [0.0, 0.0, 71.128]], "atoms_ang": ["Zn 0.000 0.000 -0.015", "Se 0.000 0.000 2.442", "Zn 4.087 2.360 3.217", "Se 4.087 2.360 5.674", "Zn 2.044 1.180 6.448", "Se 2.044 1.180 8.906", "Zn 0.000 0.000 9.680", "Se 0.000 0.000 12.138", "Zn 4.087 2.360 12.912", "Se 4.087 2.360 15.369", "Zn 2.044 1.180 16.151", "Se 2.044 1.180 18.614", "Zn 4.087 2.360 19.391", "Se 4.087 2.360 21.847", "Zn 0.000 0.000 22.622", "Se 0.000 0.000 25.079", "Zn 2.044 1.180 25.854", "Se 2.044 1.180 28.311", "Zn 4.087 2.360 29.085", "Se 4.087 2.360 31.543", "Zn 0.000 0.000 32.317", "Se 0.000 0.000 34.775", "Zn 2.044 1.180 35.549", "Se 2.044 1.180 38.006", "Zn 4.087 2.360 38.781", "Se 4.087 2.360 41.238", "Zn 0.000 0.000 42.013", "Se 0.000 0.000 44.470", "Zn 2.044 1.180 45.244", "Se 2.044 1.180 47.702", "Zn 4.087 2.360 48.476", "Se 4.087 2.360 50.933", "Zn 0.000 0.000 51.715", "Se 0.000 0.000 54.178", "Zn 4.087 2.360 54.955", "Se 4.087 2.360 57.412", "Zn 2.044 1.180 58.186", "Se 2.044 1.180 60.643", "Zn 0.000 0.000 61.418", "Se 0.000 0.000 63.875", "Zn 4.087 2.360 64.650", "Se 4.087 2.360 67.107", "Zn 2.044 1.180 67.881", "Se 2.044 1.180 70.339"]}, "run_times": ["r²SCAN relaxation of the perfect crystal, in the DFT code (2 atoms): 9 s on 8 vCPUs (AMD EPYC).", "r²SCAN relaxation of a fault, with single points of it and of the perfect crystal, in the DFT code (44 atoms): 590 s on 16 vCPUs (Intel Xeon).", "HSE06 single points on r²SCAN's structures, in the DFT code (44 atoms): 1,724 s on 16 vCPUs (Intel Xeon).", "PBEsol search for the perfect crystal's volume, in the DFT code (2 atoms): 4 s on 8 vCPUs (AMD EPYC).", "PBEsol single points on r²SCAN's structures, in the DFT code (44 atoms): 240 s on 16 vCPUs (AMD EPYC 9755).", "LDA search for the perfect crystal's volume, in the DFT code (2 atoms): 4 s on 8 vCPUs (AMD EPYC).", "LDA single points on r²SCAN's structures, in the DFT code (44 atoms): 165 s on 16 vCPUs (Intel Xeon 6975P-C).", "TASK single points on r²SCAN's structures, in the DFT code (44 atoms): 552 s on 16 vCPUs (Intel Xeon)."]}